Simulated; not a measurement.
{"material": "amorphous Zr₀.₉Si₀.₁O₁.₂₂N₀.₅₂ on monolayer MoS₂", "family": "amorphous insulators on monolayer channels", "design": {"channel": "MoS2", "host": "Zr", "guest": "Si", "share": 0.1, "nitrogen": 0.3}, "what": "one periodic stack of amorphous Zr₀.₉Si₀.₁O₁.₂₂N₀.₅₂ and monolayer MoS₂, with two interfaces", "formula": "Mo12Zr36H8N22O51S24Si4", "method": "A stack is periodic, with one perfect trigonal prismatic sheet of 12 formula units between the two faces of a film of the insulator. The film was melted and quenched alone by the learned potential PET-MAD, with every mass set to 25 u, and four hydrogens on each face, which extra anions balance (two H₂O in an oxide). Restraints kept it within 21 Å, the anions apart, and each hydrogen on an anion near its face. That potential, with D3's dispersion, laid the sheet on the film and set the stack's height. Then r²SCAN+rVV10 relaxed its atoms for up to about eight steps at Γ, and r²SCAN at one other k-point lined up the sheet and the film's middle by the potentials at their atoms. The insulator's edges are medians over 6 cells of the glass alone, which PET-MAD quenched and r²SCAN relaxed. They are from PBE0 with 1/ε∞ of exact exchange, in one snapshot of PET-MAD's zero-point and 300 K vibrations. The sheet is cut from the 2H crystal, as r²SCAN+rVV10 relaxes that. Its edges are the free sheet's in HSE06, each moved as spin–orbit coupling moves r²SCAN's. The code is our DFT code, but for the crystal, the spin–orbit shifts and the glass's ε∞, which are VASP's.", "check_against_measurements": {"summary": "This method failed its check, against 20 barriers for holes by photoemission on MoS₂ and WS₂ of one or more layers. A change of insulator was 1.31 eV off (root mean square), where 0.5 was allowed and predicting no change gives 1.28. The values were 1.0 eV off, and the worst, one each of TiO₂ and ZnO, 2.5 eV. Three changes of channel on silica were 0.95 eV off, against 0.57. Six conduction edges by internal photoemission were from 0.4 eV too low to 1.4 eV too high. These figures are from before hydrogen was tethered to the anions in the melt. The channel's gap, which the barrier for electrons subtracts, is unchecked, as are the density, the permittivity and the bonds.", "properties": {}}, "caveats": ["The barriers rest on the dipoles of the film's faces, which the potential and the assumed amount of hydrogen set, and the standard errors leave that out. The potential feels no long-range field, and nothing keeps a film unpolarised. So a stack's barriers are for the film's middle, between faces whose own can differ by 2 eV. An insulator that is grown on a sheet may meet it quite differently, and its screening of the sheet's gap isn't included.", "A stack has a gap if r²SCAN gives it over 0.3 eV at its one k-point. The others are averaged in, and the mean is unsound if they are the majority.", "By our own rule, a cell is partly crystallised if its cations' strongest Bragg peak is over half a perfect crystal's. Glassy ones have 0.15 to 0.4 of it, and some lie between.", "The hybrid's gaps of these glasses can miss those of real films by about 2 eV either way. Silica's is 9.9 eV against a measured 8.9 (Afanas'ev and Stesmans, 2000).", "The quick quench leaves defects in some films, such as molecules of water, or silicon with under four anions."], "against_photoemission": "This very pair wasn't compared. In the check's ZrO₂ on monolayer MoS₂, the barrier for holes is 1.51 eV below one group's measured value. In the check's ZrO₂ on multilayer MoS₂, the barrier for holes is 0.23 eV above one group's measured value. Those two groups' measurements conflict by about 1.7 eV, once the calculated change with thickness is allowed for. Nitrogen moves the valence edge, and this design may miss by another amount.", "this_stack": {"electron_barrier_ev": 1.697, "hole_barrier_ev": 0.276, "r2scan_gap_at_one_k_point_ev": 1.485}, "mean_of_all_stacks": {"electron_barrier_ev": 1.735, "hole_barrier_ev": 0.237, "percent_with_a_gap": 100.0}, "partly_crystallised": false, "strongest_bragg_peak_of_the_cations": 0.225, "closest_pair_across_without_hydrogen": {"atoms": "S–N", "angstrom": 3.1}, "hydrogens_on_no_anion": 0, "oxygens_with_two_or_more_hydrogens": 0, "silicons_with_under_four_anions": 0, "quench_ps": 13.8, "structure_from_learned_potential": {"lattice_angstrom": [[11.0, 0.0, 0.0], [-5.5, 9.526, 0.0], [0.0, 0.0, 22.656]], "sites_fractional": [["Mo", 0.1555, 0.6647, 0.0573], ["S", 0.8217, 0.331, 0.9888], ["S", 0.8184, 0.3293, 0.1245], ["Mo", 0.3219, 0.9986, 0.0572], ["S", 0.9878, 0.6634, 0.9891], ["S", 0.9887, 0.6636, 0.1266], ["Mo", 0.1558, 0.1649, 0.0583], ["S", 0.8213, 0.8282, 0.9898], ["S", 0.8242, 0.8321, 0.1249], ["Mo", 0.3231, 0.4985, 0.0574], ["S", 0.9913, 0.1676, 0.99], ["S", 0.9885, 0.1651, 0.1266], ["Mo", 0.4898, 0.8326, 0.0567], ["S", 0.1556, 0.498, 0.9888], ["S", 0.157, 0.4994, 0.1258], ["Mo", 0.4885, 0.3319, 0.0579], ["S", 0.1551, 0.9987, 0.9887], ["S", 0.1557, 0.9976, 0.1262], ["Mo", 0.6551, 0.6643, 0.0579], ["S", 0.3217, 0.3299, 0.9898], ["S", 0.3226, 0.3328, 0.1267], ["Mo", 0.8229, 0.9984, 0.0572], ["S", 0.4908, 0.6664, 0.9891], ["S", 0.4891, 0.6668, 0.126], ["Mo", 0.6543, 0.1637, 0.0567], ["S", 0.3217, 0.8322, 0.9879], ["S", 0.323, 0.8324, 0.1257], ["Mo", 0.821, 0.4974, 0.0575], ["S", 0.4881, 0.1656, 0.9888], ["S", 0.4884, 0.1649, 0.1266], ["Mo", 0.9896, 0.8307, 0.0574], ["S", 0.6543, 0.498, 0.9886], ["S", 0.6554, 0.499, 0.1264], ["Mo", 0.9885, 0.3318, 0.0578], ["S", 0.6569, 0.9985, 0.9881], ["S", 0.6559, 0.9984, 0.1255], ["Zr", 0.0679, 0.0835, 0.8141], ["Zr", 0.8145, 0.0486, 0.5033], ["O", 0.2087, 0.6996, 0.2664], ["N", 0.4004, 0.2926, 0.5321], ["O", 0.5104, 0.6881, 0.4623], ["O", 0.8796, 0.6642, 0.4282], ["O", 0.67, 0.4913, 0.8147], ["N", 0.2035, 0.9934, 0.8076], ["O", 0.136, 0.9962, 0.4265], ["Zr", 0.7028, 0.6989, 0.4522], ["O", 0.9673, 0.9826, 0.7466], ["N", 0.3765, 0.5041, 0.8646], ["N", 0.4853, 0.5506, 0.7512], ["Zr", 0.5143, 0.7924, 0.7514], ["O", 0.0872, 0.744, 0.5057], ["Zr", 0.6746, 0.6008, 0.2995], ["O", 0.6414, 0.5002, 0.4836], ["O", 0.4842, 0.0943, 0.6094], ["O", 0.2001, 0.9979, 0.5462], ["Zr", 0.0168, 0.5712, 0.2902], ["Zr", 0.8698, 0.546, 0.6454], ["O", 0.1444, 0.1931, 0.5948], ["Zr", 0.0047, 0.8299, 0.363], ["O", 0.5574, 0.5179, 0.3784], ["O", 0.9467, 0.0828, 0.3569], ["O", 0.7013, 0.9681, 0.4277], ["O", 0.9945, 0.4855, 0.7548], ["O", 0.6551, 0.9362, 0.5695], ["N", 0.318, 0.6866, 0.6344], ["O", 0.0205, 0.1955, 0.4662], ["Zr", 0.7161, 0.7929, 0.6025], ["O", 0.9754, 0.4738, 0.513], ["O", 0.6957, 0.1299, 0.7987], ["O", 0.0629, 0.2739, 0.8107], ["Zr", 0.419, 0.5528, 0.6522], ["O", 0.2091, 0.4495, 0.5641], ["O", 0.2393, 0.0505, 0.6879], ["O", 0.4793, 0.5522, 0.2743], ["Zr", 0.9377, 0.2571, 0.3886], ["N", 0.9435, 0.3959, 0.2405], ["O", 0.6361, 0.8015, 0.8165], ["O", 0.6059, 0.2915, 0.3812], ["Zr", 0.5928, 0.0923, 0.4054], ["N", 0.8661, 0.6567, 0.7209], ["N", 0.7476, 0.8166, 0.2573], ["Zr", 0.8827, 0.5638, 0.7982], ["Si", 0.3819, 0.7035, 0.439], ["N", 0.5776, 0.7603, 0.669], ["O", 0.1429, 0.3355, 0.3478], ["Zr", 0.0392, 0.2929, 0.6329], ["O", 0.8365, 0.3795, 0.8449], ["O", 0.418, 0.8693, 0.4264], ["O", 0.0341, 0.6979, 0.8494], ["N", 0.1518, 0.7683, 0.3834], ["Zr", 0.3308, 0.1492, 0.6063], ["Zr", 0.1665, 0.6175, 0.6988], ["O", 0.3052, 0.3283, 0.4289], ["Zr", 0.5427, 0.3816, 0.7361], ["O", 0.3406, 0.6372, 0.3719], ["Zr", 0.2663, 0.9237, 0.4685], ["Zr", 0.7104, 0.2021, 0.6455], ["Zr", 0.1738, 0.6365, 0.5617], ["O", 0.2311, 0.6186, 0.4722], ["O", 0.5416, 0.6046, 0.5764], ["O", 0.3401, 0.8447, 0.5422], ["O", 0.6579, 0.4239, 0.2681], ["Zr", 0.3474, 0.8278, 0.3276], ["O", 0.1676, 0.787, 0.7362], ["Zr", 0.2109, 0.2993, 0.5168], ["O", 0.7558, 0.1485, 0.342], ["N", 0.299, 0.2608, 0.7688], ["Zr", 0.8917, 0.2736, 0.7777], ["Zr", 0.5095, 0.2405, 0.3034], ["Zr", 0.5916, 0.4423, 0.5719], ["O", 0.7892, 0.6368, 0.5903], ["Si", 0.5475, 0.0636, 0.7644], ["Zr", 0.4877, 0.3289, 0.4436], ["O", 0.905, 0.6708, 0.2984], ["N", 0.4514, 0.0424, 0.3265], ["N", 0.7343, 0.3601, 0.5781], ["O", 0.2089, 0.435, 0.6932], ["O", 0.3008, 0.653, 0.7701], ["N", 0.8283, 0.8551, 0.5136], ["O", 0.3478, 0.267, 0.3221], ["O", 0.7226, 0.3622, 0.6999], ["Zr", 0.1543, 0.1484, 0.3657], ["Zr", 0.4743, 0.8916, 0.6149], ["O", 0.0261, 0.4823, 0.6319], ["Zr", 0.2261, 0.8258, 0.819], ["O", 0.542, 0.8544, 0.3165], ["N", 0.8681, 0.2141, 0.5719], ["O", 0.443, 0.9217, 0.804], ["Zr", 0.0019, 0.8314, 0.5611], ["Si", 0.3069, 0.1139, 0.7551], ["O", 0.9277, 0.8955, 0.6318], ["N", 0.907, 0.977, 0.8706], ["Zr", 0.015, 0.5973, 0.4371], ["N", 0.0632, 0.7318, 0.6253], ["O", 0.9781, 0.4595, 0.3695], ["Zr", 0.026, 0.8572, 0.7032], ["N", 0.4704, 0.3732, 0.6503], ["N", 0.7769, 0.2279, 0.4628], ["O", 0.1035, 0.9912, 0.3094], ["N", 0.88, 0.2142, 0.6924], ["Zr", 0.5745, 0.6043, 0.8352], ["O", 0.7766, 0.7844, 0.3693], ["Zr", 0.361, 0.4707, 0.3435], ["Zr", 0.272, 0.427, 0.784], ["O", 0.4412, 0.1155, 0.4572], ["Si", 0.8325, 0.3222, 0.5288], ["Zr", 0.7387, 0.9406, 0.335], ["N", 0.4804, 0.1708, 0.7569], ["N", 0.5586, 0.9891, 0.6995], ["H", 0.8446, 0.8533, 0.2391], ["H", 0.6819, 0.8095, 0.2241], ["H", 0.0006, 0.359, 0.2204], ["H", 0.841, 0.3206, 0.2401], ["H", 0.9027, 0.0023, 0.913], ["H", 0.7467, 0.3189, 0.8627], ["H", 0.3326, 0.4875, 0.9052], ["H", 0.8071, 0.9215, 0.8547]]}, "structure_after_r2scan": {"lattice_angstrom": [[11.0, 0.0, 0.0], [-5.5, 9.526, 0.0], [0.0, 0.0, 22.656]], "sites_fractional": [["Mo", 0.1059, 0.6962, 0.0524], ["S", 0.7721, 0.3636, 0.9847], ["S", 0.7721, 0.3629, 0.1225], ["Mo", 0.2722, 0.0296, 0.0525], ["S", 0.938, 0.6947, 0.9839], ["S", 0.9402, 0.697, 0.1221], ["Mo", 0.1056, 0.1956, 0.0535], ["S", 0.7716, 0.8614, 0.9833], ["S", 0.7734, 0.8643, 0.1201], ["Mo", 0.2721, 0.5292, 0.0531], ["S", 0.9401, 0.1988, 0.985], ["S", 0.938, 0.1954, 0.1218], ["Mo", 0.4391, 0.8637, 0.0529], ["S", 0.1055, 0.5289, 0.9837], ["S", 0.1066, 0.531, 0.1217], ["Mo", 0.4388, 0.3628, 0.0534], ["S", 0.1059, 0.03, 0.9833], ["S", 0.1054, 0.0281, 0.1218], ["Mo", 0.6053, 0.6962, 0.0531], ["S", 0.2714, 0.3613, 0.9847], ["S", 0.2718, 0.3625, 0.1225], ["Mo", 0.7719, 0.0297, 0.052], ["S", 0.4386, 0.6974, 0.9847], ["S", 0.4388, 0.6969, 0.1223], ["Mo", 0.6059, 0.1966, 0.0531], ["S", 0.2724, 0.863, 0.9829], ["S", 0.2723, 0.8632, 0.1215], ["Mo", 0.7724, 0.5297, 0.0537], ["S", 0.4396, 0.197, 0.9841], ["S", 0.4385, 0.1954, 0.1223], ["Mo", 0.9394, 0.8626, 0.0521], ["S", 0.6061, 0.5295, 0.9843], ["S", 0.6057, 0.5304, 0.1225], ["Mo", 0.9391, 0.3642, 0.0535], ["S", 0.6052, 0.0303, 0.9835], ["S", 0.6061, 0.0295, 0.1219], ["Zr", 0.0878, 0.0811, 0.8174], ["Zr", 0.8298, 0.0375, 0.505], ["O", 0.2272, 0.6928, 0.2635], ["N", 0.4136, 0.2779, 0.5331], ["O", 0.5225, 0.6762, 0.462], ["O", 0.8952, 0.6537, 0.4306], ["O", 0.6905, 0.4765, 0.8139], ["N", 0.2249, 0.9903, 0.8163], ["O", 0.1515, 0.978, 0.4298], ["Zr", 0.7147, 0.6832, 0.4526], ["O", 0.9883, 0.9687, 0.7523], ["N", 0.4092, 0.4995, 0.8655], ["N", 0.5081, 0.5418, 0.7485], ["Zr", 0.5286, 0.7848, 0.7512], ["O", 0.104, 0.734, 0.5063], ["Zr", 0.6873, 0.5875, 0.3001], ["O", 0.6543, 0.4847, 0.4845], ["O", 0.4962, 0.0823, 0.6126], ["O", 0.2145, 0.9853, 0.5502], ["Zr", 0.0389, 0.5714, 0.2946], ["Zr", 0.8844, 0.533, 0.6448], ["O", 0.1621, 0.1841, 0.5983], ["Zr", 0.017, 0.8166, 0.3645], ["O", 0.5738, 0.5074, 0.3799], ["O", 0.9594, 0.0691, 0.3587], ["O", 0.7152, 0.9567, 0.4287], ["O", 0.0122, 0.4641, 0.7587], ["O", 0.6722, 0.929, 0.5711], ["N", 0.3299, 0.6785, 0.6383], ["O", 0.0394, 0.1822, 0.467], ["Zr", 0.7285, 0.7812, 0.6029], ["O", 0.9926, 0.4623, 0.5155], ["O", 0.7059, 0.1207, 0.8025], ["O", 0.0927, 0.2754, 0.8145], ["Zr", 0.4287, 0.5415, 0.6502], ["O", 0.2344, 0.4448, 0.5686], ["O", 0.2509, 0.0339, 0.6932], ["O", 0.4897, 0.5365, 0.2766], ["Zr", 0.9493, 0.2434, 0.3902], ["N", 0.9596, 0.3973, 0.2403], ["O", 0.6532, 0.7957, 0.8164], ["O", 0.6237, 0.2793, 0.3832], ["Zr", 0.6066, 0.0781, 0.407], ["N", 0.8815, 0.6407, 0.7217], ["N", 0.7636, 0.8026, 0.2575], ["Zr", 0.9026, 0.5468, 0.7987], ["Si", 0.3937, 0.6923, 0.4393], ["N", 0.5869, 0.7499, 0.6676], ["O", 0.1578, 0.3212, 0.3489], ["Zr", 0.0545, 0.2805, 0.6369], ["O", 0.8535, 0.3634, 0.848], ["O", 0.4267, 0.8567, 0.427], ["O", 0.0444, 0.6842, 0.8526], ["N", 0.1527, 0.7374, 0.3757], ["Zr", 0.3445, 0.1395, 0.6118], ["Zr", 0.1782, 0.6056, 0.7023], ["O", 0.3202, 0.325, 0.4329], ["Zr", 0.5614, 0.3689, 0.7349], ["O", 0.3512, 0.6252, 0.3723], ["Zr", 0.2868, 0.9199, 0.4765], ["Zr", 0.7272, 0.1884, 0.6476], ["Zr", 0.1877, 0.6246, 0.564], ["O", 0.2442, 0.6087, 0.4737], ["O", 0.5567, 0.591, 0.5767], ["O", 0.3563, 0.8339, 0.5446], ["O", 0.667, 0.4106, 0.2672], ["Zr", 0.362, 0.8156, 0.3267], ["O", 0.1742, 0.7719, 0.7418], ["Zr", 0.2278, 0.2912, 0.5197], ["O", 0.7686, 0.1344, 0.343], ["N", 0.3112, 0.2492, 0.7707], ["Zr", 0.9077, 0.2498, 0.7841], ["Zr", 0.5257, 0.2287, 0.3066], ["Zr", 0.6046, 0.4274, 0.5726], ["O", 0.8037, 0.6241, 0.5905], ["Si", 0.5606, 0.0534, 0.7666], ["Zr", 0.5001, 0.3158, 0.4441], ["O", 0.9176, 0.661, 0.2984], ["N", 0.4677, 0.0295, 0.328], ["N", 0.7506, 0.3475, 0.5798], ["O", 0.2254, 0.4245, 0.6951], ["O", 0.3173, 0.6418, 0.7722], ["N", 0.8414, 0.8418, 0.5143], ["O", 0.3666, 0.2528, 0.3324], ["O", 0.7365, 0.3507, 0.7001], ["Zr", 0.1657, 0.1346, 0.3716], ["Zr", 0.4899, 0.8815, 0.6173], ["O", 0.0422, 0.4709, 0.6344], ["Zr", 0.2385, 0.8181, 0.8237], ["O", 0.5564, 0.839, 0.3169], ["N", 0.887, 0.2038, 0.5744], ["O", 0.4535, 0.9097, 0.8046], ["Zr", 0.0123, 0.8172, 0.5607], ["Si", 0.3215, 0.1029, 0.7596], ["O", 0.9397, 0.8831, 0.6328], ["N", 0.9025, 0.0297, 0.8626], ["Zr", 0.029, 0.5834, 0.4382], ["N", 0.0768, 0.7205, 0.6266], ["O", 0.9867, 0.442, 0.3713], ["Zr", 0.0373, 0.8421, 0.7025], ["N", 0.4802, 0.3568, 0.6503], ["N", 0.7949, 0.2143, 0.465], ["O", 0.1203, 0.9828, 0.3136], ["N", 0.8948, 0.2012, 0.6967], ["Zr", 0.602, 0.5991, 0.8299], ["O", 0.7893, 0.7711, 0.3705], ["Zr", 0.3733, 0.4581, 0.3467], ["Zr", 0.2932, 0.4206, 0.7849], ["O", 0.4603, 0.106, 0.46], ["Si", 0.8496, 0.3104, 0.5307], ["Zr", 0.7523, 0.9277, 0.3362], ["N", 0.4944, 0.1606, 0.7587], ["N", 0.5775, 0.9812, 0.7019], ["H", 0.86, 0.8396, 0.2387], ["H", 0.6977, 0.7985, 0.225], ["H", 0.0189, 0.3587, 0.2237], ["H", 0.8572, 0.3207, 0.2381], ["H", 0.8907, 0.0793, 0.8975], ["H", 0.7568, 0.2999, 0.8587], ["H", 0.3832, 0.5557, 0.8931], ["H", 0.806, 0.943, 0.8535]]}, "definitions": "The barrier for holes is the channel's valence edge less the insulator's, and that for electrons is the insulator's conduction edge less the channel's. By our own rule, the glass's valence edge passes over one filled level for every 20 anions, which in oxides usually puts it 0.2 to 0.7 eV under the highest, and with nitrogen can put it further. Its conduction edge passes over up to as many empty levels that are spread over fewer than ten atoms.", "run_times": ["r²SCAN and HSE06 on the channel in our DFT code, 2 runs (3 to 12 atoms): 8 to 30 s each on 16 vCPUs (AMD EPYC, Intel Xeon).", "melt, quench and vibrations of the glass with PET-MAD, 6 runs (104 atoms): 946 to 2,155 s each on 4 vCPUs (AMD EPYC, Intel Xeon).", "r²SCAN relaxation of the glass in our DFT code, 6 runs (104 atoms): 159 to 1,494 s each on 16 vCPUs (AMD EPYC, Intel Xeon).", "levels of the glass in our DFT code, once with HSE06 and twice with dielectric-dependent PBE0, 6 runs (104 atoms): 212 to 431 s each on 16 vCPUs (AMD EPYC).", "melt and quench of the film with PET-MAD, 16 runs (121 atoms): 1,319 to 2,194 s each on 4 vCPUs (AMD EPYC, Intel Xeon).", "relaxation of the sheet on the film with PET-MAD and D3, 16 runs (157 atoms): 412 to 979 s each on 4 vCPUs (AMD EPYC).", "r²SCAN+rVV10 relaxation of the stack in our DFT code, 16 runs (157 atoms): 68 to 267 s each on 16 vCPUs (AMD EPYC, Intel Xeon)."]}